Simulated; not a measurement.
{"formula": "Rh3In3Ga", "space_group": "R-3m", "property": "optical response and colour of a metal", "method": {"name": "r²SCAN", "program": "dft", "known_error": "In our tests on 21 metals, its reflectance near 633 nm missed the measured one by 4 percentage points in the median, but by 19 to 28 in copper, TiN and AuAl₂, and in an earlier test by 38 in VN."}, "notes": ["The spectrum is that of independent particles, without local fields or spin–orbit coupling. The free electrons' damping isn't calculated, but taken as 0.1 eV. The transitions between bands are smeared by 0.1 eV, and their lifetimes, which would smooth peaks and dips, are left out.", "A reflectance is a flat surface's at normal incidence, and the colour is that of its mirror reflection in daylight. They and ε are means over polarisations. The film is free-standing and has that mean ε, and the sunlight is AM1.5G. The sphere is far smaller than the wavelength, and a value for a range is a mean over photon energy.", "The lowest plasmon is taken as the first energy at which ε₁ rises through zero with an ε₂ under 2, or under 5 if that zero is sharp. The strongest peak of energy loss can lie far higher. Over 8 eV ε₁ often grazes zero, so the plasmon can be many eV wide, and another zero could have counted. Its energy hasn't been tested against measurement."], "structure": {"cell": {"a": 8.781, "c": 5.543}, "sites": [["Rh", "9d", 0.5, 0, 0.5], ["In", "9e", 0.5, 0, 0], ["Ga", "3a", 0, 0, 0]], "relaxed_in": "r²SCAN", "starting_structure": "a calculated one from the Alexandria database"}, "values": {"unscreened_plasma_energy_of_free_electrons_eV": 3.92, "polarisation_of_plasmon_and_onset": "none, as they are those of the mean ε", "lowest_plasmon_eV": 12.91, "interband_onset_eV": null, "reflectance_percent": {"450 nm": 48, "550 nm": 54, "633 nm": 60, "650 nm": 61}, "permittivity_at_633_nm": {"ε1": -6.8, "ε2": 15}, "interband_ε2": {"0.5 eV": 96, "0.75 eV": 78, "1 eV": 25, "1.25 eV": 18, "1.5 eV": 18, "2 eV": 14, "3 eV": 6.8, "5 eV": 8.5}, "plasmonic_quality_−ε1/ε2_at_633_nm": 0.45, "colour_CIELAB": {"L*": 79, "a*": 2, "b*": 7, "C*": 7}, "sunlight_absorbed_by_an_opaque_piece_percent": 40, "daylight_through_a_10_nm_film_percent": 34, "width_of_hyperbolic_range_eV": 0.0, "absorption_of_a_small_sphere_in_water_um2_per_um3": {"400 to 700 nm": 26, "700 to 1350 nm": 6.3}, "mean_interband_ε2_from_800_to_2500_nm": 46}, "ground_state": {"method": "r²SCAN", "program": "dft", "energy_above_hull_meV_per_atom": 83, "magnetic_order": "none"}, "notes_on_the_results": {"notes": ["The mean ε₁ first rises through zero at 0.43 eV, but with an ε₂ of 95 that is too damped to count as a plasmon. The lowest zero that is sharp, or has little loss, is the plasmon at 12.91 eV.", "Up to 8 eV, the mean ε₂ of the transitions between bands has local peaks of 120 at 0.6 eV, 11 at 4.8 eV and 11 at 5.6 eV. It is already over 1 at 0.3 eV, the lowest energy that is looked at, so no onset is given. A clear window, in which it stays under 1 just above the plasmon, is looked for only where the plasmon lies under 5 eV.", "Between 0.5 and 5 eV, a small sphere of it in water absorbs with its most prominent peak at 3.12 eV, where its cross-section for each volume is 46 μm² per μm³ and ε is −1.6 + 6.3i for the polarisation that absorbs most. The sphere's plasmon needs ε₁ near −3.5 and a small ε₂.", "From 3.21 eV to 3.31 eV, ε₁ is negative for one polarisation and positive for another. But to count as hyperbolic it has to be larger in size than ε₂ in both, and no such range is 0.05 eV wide. Within that stretch it comes nearest at 3.27 eV, where ε is 0.36 + 5.7i across c and −0.33 + 5.5i along c."]}, "run_times": {"this_property": ["r²SCAN single point with independent-particle optics (7 atoms, 8×8×8 k-mesh, 106 bands, k·p interpolation between the k-points): 62 s on 4 vCPUs (AMD EPYC)."]}}